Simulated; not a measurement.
{"formula": "Na8SnSb4", "space_group": "Fd-3m", "property": "relaxed structure and formation energy", "method": {"name": "r²SCAN+rVV10", "program": "dft", "known_error": "On compounds with a large volume per atom in our tests, it missed measured formation enthalpies by 0.06 eV per atom and volumes by 1.7% on average. Its competing phases and elements may have used one too. Put on one zero, their energies agreed within 0.13 meV per atom in nine of ten, but about one magnetic run in fifty ended in another state."}, "notes": ["A learned potential took the relaxation's first steps, and DFT finished it. No distortion of lower symmetry was looked for, except any that an order of spins or orbitals brings, so the crystal may be unstable against one.", "The values with spin–orbit coupling rest on a further run, with no atom moved. All the others leave it out.", "The hull is built from a list of measured and predicted phases of these elements, in the same method. Most of those were relaxed by a learned potential and then loosely by DFT, which in a few left the potential's cell as it was.", "A label such as Na1 counts that element's sites, in the structure's order.", "The formation energy is relative to bcc Na, grey Sn and rhombohedral Sb.", "Our list of phases has no other structure of this formula, so none was compared.", "With spin–orbit coupling a gap in r²SCAN+rVV10 is usually too narrow, so it needn't be nearer the real one than the gap without."], "caution": "Some of these results are doubtful; see the notes after them.", "values": {"formation_energy_eV_per_atom": -0.508, "energy_above_hull_meV_per_atom": 0, "cohesive_energy_eV_per_atom": 2.33, "band_gap_eV": 0.46, "gap_is_direct": false, "least_direct_gap_eV": 0.48, "density_g_per_cm3": 3.29, "volume_Å3_per_atom": 30.65, "magnetic_order": "none", "formation_energy_with_spin_orbit_eV_per_atom": -0.509, "band_gap_with_spin_orbit_eV": 0.32, "least_direct_gap_with_spin_orbit_eV": 0.32, "dimensions_of_bonding": 3, "is_polar": false, "nearest_neighbours_Å": {"Sn–Sb": 2.84, "Na–Sb": 3.17, "Na–Sn": 3.19}, "neighbours": {"Na1": "2 Sn at 3.19 Å, 6 Na at 3.38 Å and 6 Sb at 3.49 Å", "Na2": "4 Sb (2 at 3.17 and 2 at 3.30 Å) and 6 Na (2 at 3.38 and 4 at 3.71 Å)", "Sn": "4 Sb at 2.84 Å and 4 Na at 3.19 Å", "Sb": "1 Sn at 2.84 Å and 9 Na (3 at 3.17, 3 at 3.30 and 3 at 3.49 Å)"}, "lowest_mixture_of_other_formulas": [{"formula": "Na5SnSb3", "space_group": "P2_1/c", "share_of_atoms": 0.692, "formation_energy_eV_per_atom": -0.479, "structure_is_from": "the Materials Project"}, {"formula": "Na3Sb", "space_group": "P6_3/mmc", "share_of_atoms": 0.308, "formation_energy_eV_per_atom": -0.56, "structure_is_from": "the Materials Project"}], "energy_above_that_mixture_meV_per_atom": -4}, "measured": ["Measured at an unlisted temperature: a = 14.816 Å (Zeitschrift für Naturforschung B 43, 1156, 1988; COD 1009060). The relaxed volume is 2.0% smaller. In the measured cell, the relaxed fractional coordinates put every atom within 0.03 Å of its measured place.", "Measured: volume 31.27 Å³/atom (diffraction)."], "structure": {"origin_choice": 2, "cell": {"a": 14.717}, "sites": [["Na", "16c", 0, 0, 0], ["Na", "48f", 0.3963, 0.125, 0.125], ["Sn", "8a", 0.125, 0.125, 0.125], ["Sb", "32e", 0.2366, 0.2366, 0.2366]], "relaxed_in": "r²SCAN+rVV10", "before_relaxation": {"source": "a measured one from the Crystallography Open Database", "space_group": "Fd-3m", "origin_choice": 2, "cell": {"a": 14.816}, "sites": [["Na", "16c", 0, 0, 0], ["Na", "48f", 0.3978, 0.125, 0.125], ["Sn", "8a", 0.125, 0.125, 0.125], ["Sb", "32e", 0.2358, 0.2358, 0.2358]]}}, "notes_on_the_results": {"notes": ["With a gap as narrow as this crystal's, r²SCAN+rVV10 can put the wrong valley lowest, as it does in Ge.", "The relaxed crystal is itself among the listed phases, one from the Materials Project, and the Materials Project or the COD lists a sample in its space group.", "No moments survive from a start with parallel spins.", "The band gap is indirect, from a point near k = (0.31, 0.31, 0) to Γ. At their nearest, the two edges' k-points lie 0.18 Å⁻¹ apart. The least direct gap lies at Γ. Here k is in the reciprocal axes of the conventional cell.", "Its band edges weren't searched for again with spin–orbit coupling, so its gap with that may be too wide. Spin–orbit coupling changes the gap little, and narrows the direct gaps little on average, so the bands are taken not to be inverted by it.", "In r²SCAN+rVV10, a gap as narrow as this crystal's is often half the real one, or less."]}, "run_times": {"relaxation_and_ground_state": ["r²SCAN+rVV10 single point, 3 runs (26 atoms): from 12 s (16 k-points) to 26 s (4×4×4 k-mesh) on 4 vCPUs (Intel Xeon 6975P-C), summing to 60 s.", "r²SCAN+rVV10 relaxation (26 atoms, 3×3×3 k-mesh, 5 steps): 29 s on 4 vCPUs (Intel Xeon 6975P-C).", "r²SCAN+rVV10 single point with band energies (26 atoms, 3×3×3 k-mesh, bands at 23 k-points): 9 s on 16 vCPUs (AMD EPYC).", "r²SCAN+rVV10 single point with band energies, 2 runs (26 atoms, 3×3×3 k-mesh): 20 s (bands at 9 k-points) and 27 s (bands at 11 k-points) on 4 vCPUs (Intel Xeon).", "r²SCAN+rVV10+SOC single point with band energies (26 atoms, 16 k-points, bands at 8 k-points): 4 s on one H100 GPU.", "Together these used 11 vCPU-minutes and 4 s of an H100."]}}